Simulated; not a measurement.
{"formula": "LaPdAu2", "space_group": "Cmcm", "property": "Mössbauer parameters", "of": {"nucleus": "197Au"}, "method": {"name": "r²SCAN", "program": "dft", "known_error": "Those of linear gold(I) were 11 to 38% too small, and those of square-planar gold(III) up to 1.9 mm/s off, most of all where the measured one is near zero."}, "notes": ["Spin–orbit coupling is left out, which can move the gradients at and beside Au. In our tests it moved some heavy elements' by next to nothing, and Bi's in Bi₂Se₃ by over half.", "Where the asymmetry is near 1, the signs and Vzz's axis say little.", "The line was fitted to shifts from −1.47 to +2.45 mm/s, so one outside that range may be further off."], "values": {"sites": {"Au": {"isomer_shift_mm_per_s": null, "quadrupole_splitting_mm_per_s": -0.66, "Vzz_1e21_V_per_m2": -5.49, "asymmetry": 0.95, "Vzz_axis": "towards a neighbouring Au"}}}, "structure": {"cell": {"a": 4.397, "b": 10.192, "c": 7.616}, "sites": [["La", "4c", 0, 0.0758, 0.25], ["Pd", "4c", 0, 0.784, 0.25], ["Au", "8f", 0, 0.3682, 0.0559]], "relaxed_in": "r²SCAN", "starting_structure": "a calculated one from the Alexandria database"}, "ground_state": {"method": "r²SCAN", "program": "dft", "energy_above_hull_meV_per_atom": 0, "magnetic_order": "none"}, "notes_on_the_results": {"notes": ["The parameters are for atoms at rest. Velocities are for the γ ray of 77.3 keV. The splitting has the sign of eQVzz, for the ground level's tabulated quadrupole moment Q of +547 mb (Stone, IAEA, INDC(NDS)-0833, 2021).", "At Au the isomer shift comes out as +4.01 mm/s.", "By Löwdin's projections in the DFT code, Au's d orbitals hold 9.67 electrons, and dxy + dx²−y² − (dxz + dyz)/2 − dz² is −0.01, with z along the axis of Vzz. These counts move charge from anions to cations, so they compare only between sites with like neighbours, and to about 0.03 electron. A positive imbalance makes Vzz more positive, but uneven p orbitals, which aren't counted, often outweigh it.", "The isomer shift is against a source in Pt, from the density at the nucleus by a straight line that is fitted to the measured shifts of 12 sites. It misses those by nearly a fifth of their range, so the shift isn't given as a value."]}, "run_times": {"this_property": ["r²SCAN single point with electric field gradients (8 atoms, 2,240 k-points): 85 s on 4 vCPUs (Intel Xeon).", "r²SCAN single point with electric field gradients on a coarser k-mesh as a check (8 atoms, 1,344 k-points): 1.8 min on 4 vCPUs (Intel Xeon).", "r²SCAN single point (8 atoms, 540 k-points): 36 s on 4 vCPUs (AMD EPYC).", "Together these used 15 vCPU-minutes."]}}